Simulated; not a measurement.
{"formula": "CdZnSe2", "space_group": "P3m1", "property": "point defect", "of": {"defect": "Tm on Cd's site"}, "method": {"name": "HSE06 supercell at one k-point, with the atoms held where r²SCAN+rVV10 left them after a search in PBEsol, and corrected for its size, with the 4f electrons of Tm held in the core, as many as Tm³⁺ has", "program": "VASP 6.6.1, with our DFT code for the band gap and the permittivities, and pydefect 0.10.1 for the correction", "known_error": "This sort of defect wasn't checked systematically, but donors' levels deeper than 0.1 eV were 0.3 eV from measured ones on average, and anion vacancies' 0.5 eV; any level at which the 4f shell of Tm gains or loses an electron is missing, and so is any charge that needs one."}, "notes": ["Charges from +1 to −1 were calculated, in a supercell of 48 atoms whose images lie 10.7 Å apart. There, at one mean-value k-point, away from Γ, VASP relaxed eleven defect structures with PBEsol, and then, with r²SCAN+rVV10, the best at each charge that the defect held. A relaxation stops, often at its first step in the second functional, once it is predicted to gain under 4 meV more in the first or 8 meV in the second, and that gain is counted. One that runs out of steps may have up to 50 meV left. The size correction (after Kumagai and Oba) uses a static permittivity of 9.5 to 9.7 by axis.", "Only the nearest neighbours are listed, so longer bonds may be left out.", "A shallow level's depth isn't the hybrid's own, since the model takes its mass and permittivity from the study in r²SCAN.", "The remaining notes are on the crystal's structure and ground state.", "The gap in r²SCAN+rVV10 is typically 20 to 30% too narrow, by our tests."], "caution": "Some of these results are doubtful; see the notes after them.", "values": {"host_band_gap_eV": 1.76, "stable_charges": [1, 0], "transition_levels": [{"charges": "+1/0", "above_valence_band_eV": 1.74, "below_conduction_band_eV": 0.02, "kind": "shallow donor"}]}, "structure": {"cell": {"a": 4.13, "c": 6.857}, "sites": [["Cd", "1a", 0, 0, 0], ["Zn", "1b", "1/3", "2/3", 0.492], ["Se", "1a", 0, 0, 0.3836], ["Se", "1b", "1/3", "2/3", 0.8476]], "relaxed_in": "r²SCAN+rVV10", "starting_structure": "a calculated one from the Open Quantum Materials Database"}, "ground_state": {"method": "r²SCAN+rVV10", "program": "our DFT code", "energy_above_hull_meV_per_atom": 29, "magnetic_order": "none"}, "notes_on_the_results": {"notes": ["VASP then ran HSE06 on two of the defect's structures and on the perfect cell, with the atoms held. Those are the states that were stable in r²SCAN or might become so, and the hybrid hasn't tested any other charge. The valence-band top is the perfect cell's highest level, moved by r²SCAN's step from its k-point to the true top, and the gap of 1.8 eV is HSE06's by our DFT code.", "As the Fermi level rises through the gap, the defect's charge goes from +1 to 0. (+1/0) is shallow: no deeper state of its electron was found, and a hydrogen-like model with a calculated band mass of 0.12 free-electron masses binds it by roughly 0.019 eV. No negative state was found to be stable in the gap.", "Counting from the valence-band top, the study from r²SCAN+rVV10's energies, in the same gap, has (+1/0) shallow, about 0.019 eV from the conduction-band bottom by a hydrogen-like model.", "At a charge of +1, it has 4 Se at 2.65 to 2.71 Å, where Cd had 4 Se at 2.60 to 2.63 Å.", "In HSE06 some of the charge is in a band at a charge of 0, so that state is left out.", "The 4f electrons of Tm are held in the core, so any band edge, level or trapping that they would bring is left out. At a charge of −1 the extra electrons spread widely from each of the search's usual starting structures that settled in PBEsol, whose conduction band lies too low. So four distorted starting structures were relaxed again at a k-point where that band lies 0.70 eV higher. The lowest structure that kept those electrons localised was relaxed in r²SCAN+rVV10 at the usual k-point, and kept them there too.", "These further numbers aren't settled. A state at a charge of 0 isn't counted, since some of the charge is in a band. If it is counted, then by HSE06's own states, at +1 and 0, (+1/0) lies 0.83 eV inside the conduction band. The energy of so spread an electron depends on the cell. At its one k-point, the perfect crystal's lowest empty level lies 1.13 eV above the conduction-band bottom, and the electron gains up to 0.11 eV by exchange with itself.", "The remaining notes are on the crystal's structure and ground state.", "Another structure of this formula, one built by analogy in space group I-42d, lies 25 meV per atom below the crystal."]}, "run_times": {"this_property": ["Our DFT code, r²SCAN single point, 2 runs (4 atoms): 5 s (144 k-points) and 8 s (450 k-points) on 4 vCPUs (AMD EPYC).", "Our DFT code, r²SCAN single point with band energies, 2 runs (4 atoms, 144 k-points): 7 s (bands at 4 k-points) and 10 s (bands at 82 k-points) on 4 vCPUs (AMD EPYC).", "Our DFT code, HSE06 single point (4 atoms, 196 k-points): 22 s on 16 vCPUs (Intel Xeon).", "Our DFT code, r²SCAN single point with band energies (4 atoms, 240 k-points, bands at 4 k-points): 9 s on 4 vCPUs (Intel Xeon).", "Our DFT code, r²SCAN DFPT Γ-point phonons, permittivity and Born charges with their ground state (4 atoms, 288 k-points, 648-point k-mesh for the density and further k-points of its own for the field's response): 41 s on 16 vCPUs (Intel Xeon).", "pydefect, finite-size charge corrections, 12 runs: 2 to 4 s each on 4 vCPUs, summing to 29 s.", "Its runs, timed or not, include those on the perfect crystal, and the semilocal search for the defect's structures."]}}